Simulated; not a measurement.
{"material": "amorphous Si₀.₉Al₀.₁O₁.₉₅ on Si", "family": "amorphous insulators on silicon, germanium and other cubic channels", "design": {"channel": "Si", "host": "Si", "guest": "Al", "share": 0.1, "nitrogen": 0}, "what": "one periodic stack of amorphous Si₀.₉Al₀.₁O₁.₉₅ and Si(001), with two interfaces", "formula": "Al4O100Si127", "method": "A stack is periodic, with two abrupt interfaces on Si(001), and has no native oxide, interlayer, hydrogen or fixed charge. The insulator has just enough extra anions to take the electrons of the faces' cut bonds. The insulator was melted and quenched between the faces by the learned potential PET-MAD, with every mass set to 25 u, under restraints that keep the channel whole, its back bonds free of anions, the anions apart and the film unpolarised. Then r²SCAN relaxed it for up to about eight steps at one k-point, with the channel's inner planes held, and lined up the two sides by the potentials at their atoms. The insulator's edges are medians over 6 cells of the glass alone, which PET-MAD quenched and r²SCAN relaxed. They are from PBE0 with 1/ε∞ of exact exchange, in one snapshot of PET-MAD's zero-point and 300 K vibrations. The channel's edges are HSE06's at r²SCAN's lattice, with the valence edge raised as spin–orbit coupling raises r²SCAN's. The code is our DFT code, but for the channel's lattice and spin–orbit shift and the glass's ε∞, which are VASP's.", "check_against_measurements": {"summary": "This method failed its check, against internal photoemission from one group on 12 channels and photoemission from seven groups on silicon. Between channels, a change in the insulator's conduction edge over the channel's valence edge was 0.68 eV off (root mean square), where 0.5 was allowed and predicting no change gives 0.70. A change of insulator was 0.69 eV off for electrons, against 0.64, and 0.87 for holes, against 0.92. Without silica, both were about twice as far off as predicting no change. Against internal photoemission, the conduction edges of insulators other than silica lay 0.5 eV too low on silicon, on average, and 0.5 eV too high on germanium. Barriers for holes were 0.7 eV too high on average, and Al₂O₃'s and HfO₂'s on silicon 0.9 to 2.3 eV too high. Nine of the alloy channels weren't compared, SiGe among them. The channel's gap, which the barrier for electrons subtracts, is unchecked, as are the density, the permittivity and the bonds.", "properties": {}}, "caveats": ["The potential feels no long-range field, and it sets where the ions near the interface end up, and so the interface's dipole. Melting eight pairs again in r²SCAN moved their mean barriers by up to 0.7 eV, and the standard errors leave that out.", "A stack has a gap if r²SCAN gives it over 0.3 eV at its one k-point. The others are averaged in, and the mean is unsound if they are the majority.", "By our own rule, a cell is partly crystallised if its cations' strongest Bragg peak is over half a perfect crystal's. Glassy ones have 0.15 to 0.4 of it, and some lie between.", "The hybrid's gaps of these glasses can miss those of real films by about 2 eV either way. Silica's is 9.9 eV against a measured 8.9 (Afanas'ev and Stesmans, 2000)."], "against_photoemission": "This very pair wasn't compared. In the check's SiO₂ on Si, the insulator's conduction edge over the channel's valence edge is 0.11 eV below the median of 3 series of measurements (whose values span 0.2 eV), and the barrier for holes is 1.13 eV above the median of 5 series of measurements (whose values span 0.5 eV). This design may miss by another amount.", "this_stack": {"electron_barrier_ev": 3.122, "hole_barrier_ev": 5.076, "r2scan_gap_at_one_k_point_ev": 1.286}, "mean_of_all_stacks": {"electron_barrier_ev": 3.134, "hole_barrier_ev": 5.068, "percent_with_a_gap": 90.0}, "partly_crystallised": false, "strongest_bragg_peak_of_the_cations": 0.16, "mean_atom_of_the_channel_faces": {"bonds_to_insulator_anions": 2.0, "bonds_to_insulator_cations": 0.0, "bonds_along_the_face": 0.0, "share_with_under_four_bonds": 0.0}, "largest_force_left_ev_angstrom": 0.047, "quench_ps": 13.8, "structure_from_learned_potential": {"lattice_angstrom": [[10.88, 0.0, 0.0], [0.0, 10.88, 0.0], [0.0, 0.0, 31.193]], "sites_fractional": [["Si", 0.9878, 0.9885, 0.4342], ["Si", 0.2756, 0.2543, 0.4331], ["Si", 0.0295, 0.518, 0.4312], ["Si", 0.2241, 0.7328, 0.4348], ["Si", 0.5283, 0.9941, 0.4326], ["Si", 0.7146, 0.2168, 0.4381], ["Si", 0.4659, 0.4761, 0.4435], ["Si", 0.7864, 0.7746, 0.4329], ["Si", 0.1335, 0.3692, 0.3911], ["Si", 0.3836, 0.1124, 0.3921], ["Si", 0.1254, 0.8772, 0.3912], ["Si", 0.3754, 0.6243, 0.3959], ["Si", 0.6181, 0.3746, 0.3982], ["Si", 0.872, 0.1293, 0.3942], ["Si", 0.6393, 0.8687, 0.3882], ["Si", 0.8802, 0.6219, 0.3915], ["Si", 0.9987, 0.2508, 0.3496], ["Si", 0.2514, 0.9993, 0.3484], ["Si", 0.0002, 0.7509, 0.3478], ["Si", 0.2542, 0.5013, 0.3489], ["Si", 0.5009, 0.2503, 0.3498], ["Si", 0.7553, 0.0039, 0.3474], ["Si", 0.5001, 0.7465, 0.3499], ["Si", 0.7463, 0.4964, 0.3514], ["Si", 0.125, 0.125, 0.3052], ["Si", 0.375, 0.375, 0.3052], ["Si", 0.125, 0.625, 0.3052], ["Si", 0.375, 0.875, 0.3052], ["Si", 0.625, 0.125, 0.3052], ["Si", 0.875, 0.375, 0.3052], ["Si", 0.625, 0.625, 0.3052], ["Si", 0.875, 0.875, 0.3052], ["Si", 0.0, 0.0, 0.2616], ["Si", 0.25, 0.25, 0.2616], ["Si", 0.0, 0.5, 0.2616], ["Si", 0.25, 0.75, 0.2616], ["Si", 0.5, 0.0, 0.2616], ["Si", 0.75, 0.25, 0.2616], ["Si", 0.5, 0.5, 0.2616], ["Si", 0.75, 0.75, 0.2616], ["Si", 0.125, 0.375, 0.218], ["Si", 0.375, 0.125, 0.218], ["Si", 0.125, 0.875, 0.218], ["Si", 0.375, 0.625, 0.218], ["Si", 0.625, 0.375, 0.218], ["Si", 0.875, 0.125, 0.218], ["Si", 0.625, 0.875, 0.218], ["Si", 0.875, 0.625, 0.218], ["Si", 0.0, 0.25, 0.1744], ["Si", 0.25, 0.0, 0.1744], ["Si", 0.0, 0.75, 0.1744], ["Si", 0.25, 0.5, 0.1744], ["Si", 0.5, 0.25, 0.1744], ["Si", 0.75, 0.0, 0.1744], ["Si", 0.5, 0.75, 0.1744], ["Si", 0.75, 0.5, 0.1744], ["Si", 0.125, 0.125, 0.1308], ["Si", 0.375, 0.375, 0.1308], ["Si", 0.125, 0.625, 0.1308], ["Si", 0.375, 0.875, 0.1308], ["Si", 0.625, 0.125, 0.1308], ["Si", 0.875, 0.375, 0.1308], ["Si", 0.625, 0.625, 0.1308], ["Si", 0.875, 0.875, 0.1308], ["Si", 0.9986, 0.9999, 0.0858], ["Si", 0.2516, 0.2473, 0.0872], ["Si", 0.9977, 0.5014, 0.0864], ["Si", 0.2472, 0.7561, 0.0848], ["Si", 0.4998, 0.0002, 0.0856], ["Si", 0.7503, 0.2487, 0.0867], ["Si", 0.4957, 0.5081, 0.0883], ["Si", 0.7552, 0.7443, 0.0886], ["Si", 0.1188, 0.3697, 0.0452], ["Si", 0.3787, 0.1289, 0.0405], ["Si", 0.1242, 0.8814, 0.0385], ["Si", 0.3763, 0.6343, 0.0417], ["Si", 0.6275, 0.3857, 0.048], ["Si", 0.8665, 0.1178, 0.0414], ["Si", 0.632, 0.8682, 0.0469], ["Si", 0.8748, 0.625, 0.0409], ["Si", 0.0049, 0.231, 0.0006], ["Si", 0.2243, 0.0389, 0.996], ["Si", 0.9794, 0.7682, 0.9968], ["Si", 0.268, 0.4776, 0.0068], ["Si", 0.4896, 0.2876, 0.004], ["Si", 0.7638, 0.9655, 0.9983], ["Si", 0.5305, 0.7374, 0.9993], ["Si", 0.7233, 0.5201, 0.9992], ["O", 0.4522, 0.5582, 0.8248], ["Si", 0.9939, 0.4923, 0.6473], ["Si", 0.1219, 0.1385, 0.5074], ["O", 0.8627, 0.397, 0.5442], ["O", 0.9292, 0.0165, 0.6014], ["Si", 0.5021, 0.3056, 0.9123], ["Al", 0.0375, 0.9039, 0.7316], ["Al", 0.7307, 0.2161, 0.8617], ["O", 0.6612, 0.8654, 0.8908], ["O", 0.1587, 0.6708, 0.5906], ["O", 0.9178, 0.9347, 0.7685], ["O", 0.3419, 0.1449, 0.7378], ["O", 0.217, 0.034, 0.7946], ["O", 0.8082, 0.9459, 0.5283], ["O", 0.3758, 0.3814, 0.994], ["Si", 0.8751, 0.3859, 0.9291], ["O", 0.4795, 0.6023, 0.6764], ["Si", 0.544, 0.8618, 0.7599], ["Si", 0.4589, 0.2209, 0.723], ["O", 0.7988, 0.0657, 0.8242], ["O", 0.3591, 0.6478, 0.7464], ["O", 0.0312, 0.1331, 0.8416], ["Si", 0.3939, 0.8408, 0.505], ["O", 0.9939, 0.7363, 0.8245], ["Si", 0.4425, 0.5745, 0.5405], ["Si", 0.7254, 0.7417, 0.8726], ["O", 0.8314, 0.3516, 0.88], ["O", 0.8885, 0.3962, 0.6627], ["O", 0.8423, 0.8081, 0.6238], ["Si", 0.5762, 0.9255, 0.9276], ["O", 0.9697, 0.3434, 0.7895], ["O", 0.9663, 0.4454, 0.4708], ["Si", 0.2395, 0.696, 0.8705], ["O", 0.8656, 0.7263, 0.8938], ["O", 0.1799, 0.9704, 0.7178], ["Si", 0.3435, 0.6238, 0.6958], ["O", 0.2569, 0.099, 0.869], ["O", 0.3764, 0.6755, 0.8924], ["O", 0.928, 0.7418, 0.5402], ["O", 0.6294, 0.3345, 0.5536], ["O", 0.0923, 0.7532, 0.7351], ["Si", 0.6969, 0.8276, 0.6075], ["Si", 0.5732, 0.4025, 0.5955], ["Si", 0.6053, 0.6785, 0.6829], ["O", 0.9856, 0.4811, 0.9257], ["O", 0.583, 0.2439, 0.8758], ["O", 0.4026, 0.3592, 0.7219], ["O", 0.5418, 0.5394, 0.5771], ["O", 0.0445, 0.6966, 0.9563], ["O", 0.6076, 0.7713, 0.6418], ["O", 0.5707, 0.2118, 0.7557], ["Si", 0.9414, 0.9178, 0.6399], ["O", 0.7415, 0.7399, 0.4815], ["O", 0.119, 0.4468, 0.6197], ["O", 0.2064, 0.5223, 0.9626], ["O", 0.4146, 0.9281, 0.7464], ["O", 0.1568, 0.5784, 0.8854], ["O", 0.2705, 0.8, 0.4791], ["O", 0.365, 0.1095, 0.6026], ["Si", 0.395, 0.2199, 0.6355], ["O", 0.1499, 0.3248, 0.7277], ["Si", 0.7965, 0.7952, 0.5259], ["O", 0.1401, 0.8015, 0.8853], ["O", 0.1925, 0.2821, 0.8089], ["Si", 0.2026, 0.7793, 0.6257], ["O", 0.2777, 0.7314, 0.6659], ["O", 0.754, 0.759, 0.8209], ["O", 0.089, 0.4936, 0.5388], ["O", 0.8398, 0.5473, 0.8298], ["Si", 0.9119, 0.0635, 0.8611], ["O", 0.5961, 0.7675, 0.7235], ["O", 0.5053, 0.8217, 0.9568], ["O", 0.3772, 0.9583, 0.5356], ["O", 0.7649, 0.4527, 0.9549], ["O", 0.6239, 0.6341, 0.8818], ["O", 0.6186, 0.1045, 0.4503], ["Si", 0.0374, 0.6186, 0.7389], ["Si", 0.1084, 0.3689, 0.7758], ["O", 0.2791, 0.013, 0.9486], ["O", 0.6231, 0.6251, 0.9849], ["O", 0.4899, 0.893, 0.4695], ["Si", 0.8055, 0.0297, 0.5715], ["O", 0.2331, 0.1836, 0.4768], ["O", 0.4331, 0.7225, 0.5336], ["Si", 0.2668, 0.3629, 0.6991], ["O", 0.6585, 0.9529, 0.7684], ["O", 0.1737, 0.0732, 0.5504], ["O", 0.8911, 0.8777, 0.4442], ["O", 0.945, 0.9543, 0.6874], ["O", 0.2635, 0.8947, 0.6033], ["Si", 0.7493, 0.4359, 0.6767], ["O", 0.0395, 0.0427, 0.4798], ["O", 0.1139, 0.1369, 0.986], ["O", 0.4998, 0.7767, 0.7997], ["O", 0.1261, 0.6241, 0.4481], ["O", 0.7967, 0.1695, 0.5593], ["O", 0.9313, 0.2764, 0.9581], ["O", 0.6912, 0.976, 0.6006], ["Si", 0.9916, 0.7934, 0.8724], ["O", 0.567, 0.2809, 0.9591], ["O", 0.2707, 0.2699, 0.6581], ["O", 0.0306, 0.5655, 0.69], ["Si", 0.7121, 0.2573, 0.757], ["Si", 0.3942, 0.6711, 0.7964], ["O", 0.8736, 0.8696, 0.9819], ["Si", 0.4855, 0.5788, 0.8759], ["O", 0.7196, 0.5827, 0.6833], ["Si", 0.7593, 0.2934, 0.5351], ["O", 0.7958, 0.1395, 0.7454], ["O", 0.8288, 0.1309, 0.8957], ["Si", 0.1766, 0.5217, 0.579], ["O", 0.4749, 0.0118, 0.9043], ["Al", 0.9687, 0.7121, 0.5923], ["Si", 0.7955, 0.0132, 0.7741], ["O", 0.9261, 0.5765, 0.6127], ["Si", 0.0973, 0.5716, 0.933], ["O", 0.4917, 0.1813, 0.6732], ["Si", 0.9921, 0.3984, 0.519], ["O", 0.0431, 0.2587, 0.5197], ["O", 0.2675, 0.7119, 0.82], ["O", 0.369, 0.3629, 0.4482], ["O", 0.9543, 0.9334, 0.877], ["O", 0.4773, 0.45, 0.9018], ["Si", 0.1757, 0.1409, 0.8281], ["O", 0.1149, 0.5212, 0.77], ["O", 0.7236, 0.3666, 0.7219], ["O", 0.262, 0.5057, 0.6849], ["O", 0.8951, 0.6371, 0.7559], ["O", 0.6628, 0.3971, 0.6364], ["O", 0.0559, 0.8205, 0.6291], ["Al", 0.8622, 0.3966, 0.8249], ["O", 0.7578, 0.2709, 0.484], ["O", 0.482, 0.5209, 0.4934], ["Si", 0.2931, 0.0127, 0.5736], ["O", 0.6917, 0.76, 0.5617], ["O", 0.4487, 0.3314, 0.6071], ["O", 0.3738, 0.2311, 0.9192], ["O", 0.7374, 0.3, 0.8074], ["Si", 0.2876, 0.0116, 0.749], ["Si", 0.3459, 0.0875, 0.9097], ["O", 0.3144, 0.5155, 0.5597], ["O", 0.6698, 0.0016, 0.9593], ["Si", 0.8694, 0.6718, 0.8055]]}, "structure_after_r2scan": {"lattice_angstrom": [[10.88, 0.0, 0.0], [0.0, 10.88, 0.0], [0.0, 0.0, 31.193]], "sites_fractional": [["Si", 0.9853, 0.9895, 0.4336], ["Si", 0.2751, 0.2571, 0.434], ["Si", 0.0284, 0.5203, 0.4312], ["Si", 0.2213, 0.7335, 0.4346], ["Si", 0.5283, 0.9979, 0.4321], ["Si", 0.7133, 0.2185, 0.4377], ["Si", 0.4619, 0.4791, 0.4434], ["Si", 0.7856, 0.7767, 0.4329], ["Si", 0.1326, 0.3705, 0.3919], ["Si", 0.3815, 0.1148, 0.3927], ["Si", 0.1238, 0.8785, 0.3912], ["Si", 0.3731, 0.6257, 0.3958], ["Si", 0.6166, 0.3774, 0.3988], ["Si", 0.8704, 0.131, 0.3941], ["Si", 0.6381, 0.87, 0.3884], ["Si", 0.8791, 0.6233, 0.3917], ["Si", 0.9993, 0.2513, 0.3495], ["Si", 0.2514, 0.9998, 0.3484], ["Si", 0.9998, 0.7514, 0.3477], ["Si", 0.2533, 0.5008, 0.3488], ["Si", 0.5007, 0.2511, 0.35], ["Si", 0.7552, 0.0038, 0.3472], ["Si", 0.4998, 0.747, 0.3497], ["Si", 0.746, 0.4969, 0.3512], ["Si", 0.125, 0.125, 0.3052], ["Si", 0.375, 0.375, 0.3052], ["Si", 0.125, 0.625, 0.3052], ["Si", 0.375, 0.875, 0.3052], ["Si", 0.625, 0.125, 0.3052], ["Si", 0.875, 0.375, 0.3052], ["Si", 0.625, 0.625, 0.3052], ["Si", 0.875, 0.875, 0.3052], ["Si", 0.0, 0.0, 0.2616], ["Si", 0.25, 0.25, 0.2616], ["Si", 0.0, 0.5, 0.2616], ["Si", 0.25, 0.75, 0.2616], ["Si", 0.5, 0.0, 0.2616], ["Si", 0.75, 0.25, 0.2616], ["Si", 0.5, 0.5, 0.2616], ["Si", 0.75, 0.75, 0.2616], ["Si", 0.125, 0.375, 0.218], ["Si", 0.375, 0.125, 0.218], ["Si", 0.125, 0.875, 0.218], ["Si", 0.375, 0.625, 0.218], ["Si", 0.625, 0.375, 0.218], ["Si", 0.875, 0.125, 0.218], ["Si", 0.625, 0.875, 0.218], ["Si", 0.875, 0.625, 0.218], ["Si", 0.0, 0.25, 0.1744], ["Si", 0.25, 0.0, 0.1744], ["Si", 0.0, 0.75, 0.1744], ["Si", 0.25, 0.5, 0.1744], ["Si", 0.5, 0.25, 0.1744], ["Si", 0.75, 0.0, 0.1744], ["Si", 0.5, 0.75, 0.1744], ["Si", 0.75, 0.5, 0.1744], ["Si", 0.125, 0.125, 0.1308], ["Si", 0.375, 0.375, 0.1308], ["Si", 0.125, 0.625, 0.1308], ["Si", 0.375, 0.875, 0.1308], ["Si", 0.625, 0.125, 0.1308], ["Si", 0.875, 0.375, 0.1308], ["Si", 0.625, 0.625, 0.1308], ["Si", 0.875, 0.875, 0.1308], ["Si", 0.9976, 0.9999, 0.0857], ["Si", 0.2506, 0.2477, 0.0872], ["Si", 0.9974, 0.5014, 0.0869], ["Si", 0.2465, 0.7562, 0.0851], ["Si", 0.4987, 0.0008, 0.086], ["Si", 0.7499, 0.2486, 0.087], ["Si", 0.4953, 0.508, 0.0884], ["Si", 0.7544, 0.7445, 0.0888], ["Si", 0.1164, 0.3694, 0.0455], ["Si", 0.3772, 0.1283, 0.0403], ["Si", 0.1226, 0.8803, 0.0385], ["Si", 0.3736, 0.6335, 0.0419], ["Si", 0.626, 0.3839, 0.0481], ["Si", 0.8634, 0.1171, 0.0414], ["Si", 0.629, 0.8679, 0.0476], ["Si", 0.8734, 0.6236, 0.0414], ["Si", 0.0021, 0.2308, 0.0013], ["Si", 0.2208, 0.039, 0.9971], ["Si", 0.9763, 0.7673, 0.9977], ["Si", 0.2647, 0.4773, 0.0073], ["Si", 0.4861, 0.2886, 0.0041], ["Si", 0.7608, 0.9631, 0.999], ["Si", 0.5287, 0.7355, 0.0007], ["Si", 0.7213, 0.5193, 0.0001], ["O", 0.4463, 0.5572, 0.8234], ["Si", 0.9851, 0.4939, 0.6457], ["Si", 0.1169, 0.141, 0.5067], ["O", 0.8586, 0.398, 0.5448], ["O", 0.917, 0.0255, 0.6024], ["Si", 0.4978, 0.3027, 0.9119], ["Al", 0.0295, 0.9, 0.7311], ["Al", 0.727, 0.2119, 0.8612], ["O", 0.6551, 0.8625, 0.8912], ["O", 0.1489, 0.6762, 0.5904], ["O", 0.9108, 0.9312, 0.7684], ["O", 0.3373, 0.1403, 0.7324], ["O", 0.226, 0.0356, 0.7945], ["O", 0.7998, 0.9513, 0.5289], ["O", 0.3729, 0.3823, 0.9936], ["Si", 0.8707, 0.3845, 0.9293], ["O", 0.471, 0.6033, 0.6758], ["Si", 0.5387, 0.8589, 0.7591], ["Si", 0.4528, 0.2227, 0.7205], ["O", 0.7926, 0.0636, 0.8237], ["O", 0.3515, 0.6501, 0.7458], ["O", 0.0287, 0.124, 0.8387], ["Si", 0.3912, 0.8477, 0.5039], ["O", 0.9861, 0.7304, 0.8241], ["Si", 0.437, 0.5847, 0.5398], ["Si", 0.7184, 0.7393, 0.8725], ["O", 0.8256, 0.3498, 0.8801], ["O", 0.8788, 0.395, 0.6583], ["O", 0.8383, 0.8131, 0.6244], ["Si", 0.5716, 0.9227, 0.9284], ["O", 0.9636, 0.3404, 0.7902], ["O", 0.9602, 0.4493, 0.4706], ["Si", 0.2329, 0.6925, 0.8703], ["O", 0.8586, 0.7224, 0.8935], ["O", 0.1726, 0.9657, 0.719], ["Si", 0.3352, 0.6266, 0.6951], ["O", 0.2502, 0.0972, 0.8699], ["O", 0.3707, 0.6724, 0.8915], ["O", 0.9271, 0.7514, 0.5401], ["O", 0.6224, 0.3468, 0.5504], ["O", 0.0821, 0.7486, 0.7336], ["Si", 0.6928, 0.828, 0.6076], ["Si", 0.5646, 0.4087, 0.5931], ["Si", 0.599, 0.676, 0.6824], ["O", 0.9807, 0.4797, 0.9251], ["O", 0.5798, 0.2392, 0.8759], ["O", 0.3933, 0.3596, 0.7224], ["O", 0.5337, 0.5478, 0.5773], ["O", 0.0388, 0.6955, 0.9564], ["O", 0.6043, 0.7702, 0.6419], ["O", 0.5638, 0.2111, 0.7537], ["Si", 0.9351, 0.9248, 0.6397], ["O", 0.7396, 0.7422, 0.4817], ["O", 0.1123, 0.4525, 0.6188], ["O", 0.2009, 0.5211, 0.9631], ["O", 0.4114, 0.9254, 0.744], ["O", 0.152, 0.5752, 0.8858], ["O", 0.2692, 0.8027, 0.4785], ["O", 0.3573, 0.113, 0.6022], ["Si", 0.3881, 0.227, 0.6332], ["O", 0.1435, 0.3233, 0.7278], ["Si", 0.7938, 0.8001, 0.5256], ["O", 0.1327, 0.7976, 0.8848], ["O", 0.1874, 0.2808, 0.8089], ["Si", 0.1973, 0.7851, 0.6246], ["O", 0.2701, 0.7345, 0.665], ["O", 0.7467, 0.7574, 0.8208], ["O", 0.0833, 0.4953, 0.5381], ["O", 0.8284, 0.5441, 0.8291], ["Si", 0.9088, 0.0597, 0.8597], ["O", 0.5926, 0.7622, 0.7239], ["O", 0.5015, 0.819, 0.9578], ["O", 0.3703, 0.9672, 0.5335], ["O", 0.7616, 0.4516, 0.9556], ["O", 0.6172, 0.6313, 0.8811], ["O", 0.6171, 0.1075, 0.4511], ["Si", 0.028, 0.614, 0.7386], ["Si", 0.1018, 0.3667, 0.7759], ["O", 0.274, 0.0112, 0.9493], ["O", 0.6217, 0.6245, 0.9855], ["O", 0.4905, 0.8982, 0.4697], ["Si", 0.7935, 0.0347, 0.572], ["O", 0.2305, 0.1871, 0.4777], ["O", 0.4303, 0.7332, 0.5346], ["Si", 0.259, 0.3651, 0.6989], ["O", 0.6523, 0.9508, 0.768], ["O", 0.1651, 0.0767, 0.5507], ["O", 0.8891, 0.8799, 0.4456], ["O", 0.9391, 0.9572, 0.6877], ["O", 0.2632, 0.8966, 0.6018], ["Si", 0.7412, 0.4329, 0.6742], ["O", 0.0369, 0.044, 0.4792], ["O", 0.1115, 0.1377, 0.9864], ["O", 0.4912, 0.7779, 0.7995], ["O", 0.1237, 0.6258, 0.4497], ["O", 0.7773, 0.1748, 0.5614], ["O", 0.9281, 0.276, 0.9586], ["O", 0.6812, 0.9761, 0.6011], ["Si", 0.9843, 0.7889, 0.8718], ["O", 0.5621, 0.2813, 0.9589], ["O", 0.2649, 0.2765, 0.6568], ["O", 0.0194, 0.5556, 0.6907], ["Si", 0.7057, 0.2553, 0.7556], ["Si", 0.387, 0.6709, 0.7958], ["O", 0.8699, 0.8675, 0.9822], ["Si", 0.4793, 0.5759, 0.8748], ["O", 0.7119, 0.5789, 0.6827], ["Si", 0.7526, 0.2978, 0.5344], ["O", 0.7893, 0.1368, 0.745], ["O", 0.829, 0.1294, 0.8946], ["Si", 0.1698, 0.5275, 0.5779], ["O", 0.4696, 0.0087, 0.9052], ["Al", 0.9656, 0.7193, 0.5919], ["Si", 0.789, 0.0108, 0.7737], ["O", 0.9195, 0.5857, 0.6133], ["Si", 0.092, 0.5699, 0.9335], ["O", 0.4881, 0.1921, 0.6704], ["Si", 0.986, 0.4, 0.5183], ["O", 0.0365, 0.2602, 0.5191], ["O", 0.26, 0.709, 0.8197], ["O", 0.3673, 0.3648, 0.4509], ["O", 0.9464, 0.9288, 0.876], ["O", 0.4717, 0.4465, 0.9003], ["Si", 0.1744, 0.1383, 0.8276], ["O", 0.1064, 0.519, 0.7702], ["O", 0.7202, 0.362, 0.7196], ["O", 0.2528, 0.5085, 0.6857], ["O", 0.8861, 0.634, 0.7556], ["O", 0.6509, 0.3968, 0.6347], ["O", 0.0523, 0.8315, 0.6279], ["Al", 0.8543, 0.3941, 0.8248], ["O", 0.7588, 0.2713, 0.4838], ["O", 0.4765, 0.5316, 0.4929], ["Si", 0.2871, 0.0171, 0.5722], ["O", 0.6921, 0.7598, 0.562], ["O", 0.4393, 0.3362, 0.6033], ["O", 0.3696, 0.2284, 0.9191], ["O", 0.7306, 0.2975, 0.8063], ["Si", 0.2854, 0.0094, 0.7474], ["Si", 0.3407, 0.0847, 0.9102], ["O", 0.308, 0.527, 0.5592], ["O", 0.6667, 0.9988, 0.9596], ["Si", 0.8603, 0.6685, 0.8052]]}, "definitions": "The barrier for holes is the channel's valence edge less the insulator's, and that for electrons is the insulator's conduction edge less the channel's. By our own rule, the glass's valence edge passes over one filled level for every 20 anions, which in oxides usually puts it 0.2 to 0.7 eV under the highest, and with nitrogen can put it further. Its conduction edge passes over up to as many empty levels that are spread over fewer than ten atoms.", "run_times": ["r²SCAN and HSE06 on the channel's crystal in our DFT code (8 atoms): 26 s on 16 vCPUs (Intel Xeon).", "melt, quench and vibrations of the glass with PET-MAD, 6 runs (118 atoms): 2,426 to 2,746 s each on 4 vCPUs (AMD EPYC).", "r²SCAN relaxation of the glass in our DFT code, 6 runs (118 atoms): 82 to 181 s each on 16 vCPUs (AMD EPYC, Intel Xeon).", "levels of the glass in our DFT code, once with HSE06 and twice with dielectric-dependent PBE0, 6 runs (118 atoms): 219 to 574 s each on 16 vCPUs (AMD EPYC, Intel Xeon).", "melt and quench of the insulator on the channel with PET-MAD, 10 runs (231 atoms): 1,100 to 1,548 s each on 16 vCPUs (AMD EPYC).", "r²SCAN relaxation of the stack in our DFT code, 10 runs (231 atoms): 100 to 411 s each on 16 vCPUs (AMD EPYC, Intel Xeon)."]}